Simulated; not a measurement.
{"formula": "CuCoS4", "space_group": "P2_1/c", "property": "electric field gradients and quadrupole couplings", "method": {"name": "r²SCAN", "program": "dft", "known_error": "In our tests on 74 crystals, none a known magnet or with a U, 83 quadrupole couplings lay typically 10% from the measured ones, but small ones can be far off, and in four salts with nearly degenerate d orbitals Fe's Mössbauer splittings were mostly 1.6 to 3 times too large."}, "notes": ["The gradients are for atoms at rest. Vzz is the tensor's principal value of largest size. A coupling is the size of eQVzz/h, for the isotope's tabulated quadrupole moment Q (Stone, IAEA, INDC(NDS)-0833, 2021). A site's number counts its element's sites in the structure's order.", "The gradients are those of the magnetic state, whose order, uneven filling of the orbitals or slight distortion can give a site a gradient or an asymmetry that the structure's symmetry forbids. Where it makes a site's atoms differ, the largest is given. An NQR line leaves out the hyperfine field of that order, which would split it.", "The remaining notes are on the crystal's structure and ground state.", "Without a U, r²SCAN can turn an insulating sulfide or selenide with moments into a metal, as r²SCAN did GaV₄S₈ in our tests, though most such metals had no gap in HSE06 either.", "r²SCAN can give a metal moments that are too large, or that the real one lacks, and can choose the wrong order."], "caution": "Some of these results are doubtful; see the notes after them.", "values": {"sites": {"Cu": {"Vzz_1e21_V_per_m2": -1.39, "asymmetry": 0.54, "Vzz_axis": "at 65° to its shortest bond (to S)", "isotope": "63Cu", "quadrupole_coupling_size_MHz": 7.4, "highest_NQR_line_MHz": 3.87}, "Co": {"Vzz_1e21_V_per_m2": -2.29, "asymmetry": 0.39, "isotope": "59Co", "quadrupole_coupling_size_MHz": 23.3, "highest_NQR_line_MHz": 4.91}, "S1": {"Vzz_1e21_V_per_m2": 18.1, "asymmetry": 0.11, "isotope": "33S", "quadrupole_coupling_size_MHz": 30.4, "highest_NQR_line_MHz": 15.2}, "S2": {"Vzz_1e21_V_per_m2": 18.1, "asymmetry": 0.37, "isotope": "33S", "quadrupole_coupling_size_MHz": 30.4, "highest_NQR_line_MHz": 15.6}}}, "structure": {"cell": {"a": 5.747, "b": 5.586, "c": 5.602, "beta": 91.03}, "sites": [["Cu", "2a", 0, 0, 0], ["Co", "2d", 0.5, 0, 0.5], ["S", "4e", 0.1129, 0.0987, 0.3998], ["S", "4e", 0.4083, 0.6153, 0.3843]], "relaxed_in": "r²SCAN", "starting_structure": "a calculated one from the Materials Project"}, "ground_state": {"method": "r²SCAN", "program": "dft", "energy_above_hull_meV_per_atom": 35, "magnetic_order": "ferromagnetic", "kind_of_order_is_decided_in_this_method": false}, "notes_on_the_results": {"notes": ["At Cu, a coarser mesh of k-points changes the gradient by 7%.", "By Löwdin's projections, Cu's d orbitals hold 9.67 electrons, and dxy + dx²−y² − (dxz + dyz)/2 − dz² is −0.07, with z along the axis of Vzz. These counts move charge from anions to cations, so they compare only between sites with like neighbours, and to about 0.03 electron. A positive imbalance makes Vzz more positive, but uneven p orbitals, which aren't counted, often outweigh it.", "At Co, S1 and S2, a coarser mesh of k-points may change the gradient by up to a quarter, or by 0.04 × 10²¹ V/m² where it is small.", "The remaining notes are on the crystal's structure and ground state.", "The magnetic order is undecided, since the lowest states are too close to rank with confidence."]}, "run_times": {"this_property": ["r²SCAN single point with electric field gradients, 2 runs (12 atoms, spin-polarised): 49 s (490 k-points) and 87 s (1,024 k-points) on 16 vCPUs (AMD EPYC).", "r²SCAN single point (12 atoms, 576 k-points, spin-polarised): 57 s on 16 vCPUs (AMD EPYC).", "Together these used 51 vCPU-minutes."]}}